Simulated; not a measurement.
{"formula": "CaCuF6", "space_group": "R-3m", "property": "Bader charges", "method": {"name": "r²SCAN, with Bader's analysis of the density", "program": "our DFT code", "known_error": "In our tests on over 100 crystals, our DFT code's and VASP's mean charges of an element differed by 0.01 e in the median, and by about 0.3 e at most, in perchlorates, where our DFT code's match a calculation with all the electrons."}, "notes": ["A Bader charge is not an oxidation state: in a salt it's usually smaller, and in an alloy it also counts how the atoms share the space.", "Our own script averages the atoms' charges, and gives any maximum of the density on a bond between two like atoms of a non-metal or metalloid to those atoms.", "Electrons between the atoms, as in an electride, count as an atom's unless the density has a maximum there.", "The remaining notes are on the crystal's structure and ground state.", "Without a U, r²SCAN can turn an insulating oxide or halide with moments into a metal.", "r²SCAN can give a metal moments that are too large, or that the real one lacks, and can choose the wrong order."], "caution": "The crystal's structure or ground state is in some doubt; see the notes after the results.", "structure": {"cell": {"a": 7.038, "c": 6.371}, "sites": [["Ca", "3a", 0, 0, 0], ["Cu", "3b", 0, 0, 0.5], ["F", "18h", 0.117, 0.883, 0.677]], "relaxed_in": "r²SCAN", "starting_structure": "a calculated one from the Alexandria database"}, "values": {"mean_charges_e": {"Ca": 1.76, "Cu": 1.81, "F": -0.6}, "mean_basin_volumes_Å3": {"Ca": 11.9, "Cu": 6.4, "F": 12.1}}, "ground_state": {"method": "r²SCAN", "program": "our DFT code", "energy_above_hull_meV_per_atom": 68, "magnetic_order": "ferromagnetic", "kind_of_order_is_decided_in_this_method": false}, "notes_on_the_results": {"notes": ["The remaining notes are on the crystal's structure and ground state.", "Another structure of this formula, one from Alexandria in space group P-1, lies 8 meV per atom below the crystal.", "The magnetic order is undecided, since the lowest states are too close to rank with confidence.", "The Cu ions lie on a symmetry axis and, by a rough count from the net moment, may have their d level partly filled, and no run started from a Jahn–Teller distortion that alternates from ion to ion. So r²SCAN could have missed a gap that needs such a distortion, or an order of the orbitals or charges."]}, "run_times": {"this_property": ["Our DFT code, r²SCAN single point with Bader charges (8 atoms, 1,152 k-points, spin-polarised): 23 s on 16 vCPUs (AMD EPYC)."]}}